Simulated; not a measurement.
{"formula": "AcRuOsSi2", "space_group": "I-4m2", "property": "plasma frequency and Fermi velocity", "method": {"name": "r²SCAN", "program": "The DFT code and BoltzTraP2 26.3.1", "known_error": "In our tests on 28 metals, its plasma frequencies missed the measured ones by 13% in the median and were mostly too high, most of all in the magnets Fe and FeSn, at 1.7 and 2.6 times the measured."}, "notes": ["BoltzTraP2 interpolated the bands from 180 irreducible k-points. The sums over the Fermi surface are at 300 K, without spin–orbit coupling. The plasma frequency is Drude's, unscreened. All electrons are taken to have one mean free path λ, which isn't calculated. Correlations that make electrons heavier are left out."], "values": {"plasma_frequency_eV": 3.93, "rms_fermi_velocity_1e5_m_per_s": 5.97, "resistivity_times_mean_free_path_1e-16_ohm_m2": 19.5, "lowest_plasma_frequency_eV": 3.16, "highest_plasma_frequency_eV": 5.14, "resistivity_times_mean_free_path_along_best_axis_1e-16_ohm_m2": 11.6, "resistivity_times_mean_free_path_along_worst_axis_1e-16_ohm_m2": 29.5}, "structure": {"cell": {"a": 4.267, "c": 10.445}, "sites": [["Ac", "2a", 0, 0, 0], ["Ru", "2c", 0, 0.5, 0.25], ["Os", "2d", 0, 0.5, 0.75], ["Si", "4e", 0, 0, 0.3519]], "relaxed_in": "r²SCAN", "starting_structure": "a calculated one from the Alexandria database"}, "ground_state": {"method": "r²SCAN", "program": "dft", "energy_above_hull_meV_per_atom": 0, "magnetic_order": "none"}, "notes_on_the_results": {"notes": ["The plasma frequency is 3.16 eV in the ab plane and 5.14 along c, with a root mean square of 3.93. On their own k-mesh, these sums have 0.32 states per eV and atom at the Fermi level.", "The resistivity times λ is 29.5 × 10⁻¹⁶ Ω m² in the ab plane and 11.6 along c, with a harmonic mean of 19.5."]}, "run_times": {"this_property": ["r²SCAN single point with band energies, 3 runs (5 atoms, 512 k-points): from 10 s (bands at 89 k-points) to 34 s (bands at 180 k-points) on 4 vCPUs, summing to 65 s.", "BoltzTraP2, band interpolation and Boltzmann transport, 2 runs (5 atoms, 5 bands): 4 s (89 irreducible k-points) and 4 s (180 irreducible k-points) on 4 vCPUs (AMD EPYC).", "Together these used 4.9 vCPU-minutes."]}}